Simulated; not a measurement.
{"formula": "Rb2WCl4F2", "space_group": "C2/m", "property": "effective masses", "method": {"name": "r²SCAN+U+rVV10 without spin–orbit coupling or phonons, as the bare bands' conductivity masses, averaged over each edge's carriers at 300 K", "program": "The DFT code and BoltzTraP2 26.3.1"}, "notes": ["A carrier's mass is the harmonic mean over directions.", "The distance to the next band is the least at one k-point, among the states within 0.1 eV of the edge.", "The masses are averaged over magnetic domains.", "Spin–orbit coupling on its heavy atoms can change the masses markedly.", "The moments are held in their order, which a real crystal may have lost at 300 K. Another order, even of nearly the same energy, can halve or double a heavy mass.", "Values are capped at 50 mₑ. A heavier mass is only rough, and the interpolation's noise can make it far too light.", "These masses can depend strongly on the U, and with the same U two codes differed by a quarter in one of our tests. Real carriers in such a crystal may hop as small polarons, which are left out.", "The remaining notes are on the crystal's structure and ground state.", "The magnetic orders were compared without spin–orbit coupling, which is strong on W, and can change which is lowest.", "r²SCAN+U+rVV10 can choose the wrong magnetic order, or give one to a crystal that really has none."], "caution": "Some of these results are doubtful; see the notes after them.", "values": {"electron_mass_mₑ": 25, "electron_masses_by_direction_mₑ": {"along a": 12, "along b": 30, "normal to the ab plane": "over 50"}, "electron_density_of_states_mass_mₑ": 15, "effective_density_of_conduction_states_at_300_K_per_cm3": 1.4e+21, "distance_to_the_next_conduction_band_of_its_spin_eV": 0.96, "hole_mass_mₑ": 12, "hole_masses_by_direction_mₑ": {"at 2° from a": 6.0, "along b": 15, "at 2° from the normal to the ab plane": "over 50"}, "hole_density_of_states_mass_mₑ": 10, "effective_density_of_valence_states_at_300_K_per_cm3": 8e+20, "distance_to_the_next_valence_band_of_its_spin_eV": 0.5}, "structure": {"cell": {"a": 11.199, "b": 6.986, "c": 5.584, "beta": 101}, "sites": [["Rb", "4i", 0.3337, 0, 0.6771], ["W", "2a", 0, 0, 0], ["Cl", "8j", 0.0976, 0.2454, 0.8016], ["F", "4i", 0.1388, 0, 0.2683]], "relaxed_in": "r²SCAN+U+rVV10 (U = 3 eV on W)", "starting_structure": "a calculated one from the Alexandria database"}, "ground_state": {"method": "r²SCAN+U+rVV10", "program": "dft", "energy_above_hull_meV_per_atom": 6, "magnetic_order": "antiferromagnetic"}, "notes_on_the_results": {"notes": ["Electrons: 11.8 mₑ along a, 29.9 along b and 380 normal to the ab plane, with a harmonic mean of 24.8. Their density-of-states mass, with all bands and valleys, is 14.8 mₑ. At the edge's own wavevector, the next band of its spin lies 0.97 eV higher. Among the states within 0.1 eV of the edge, that vertical distance falls to about 0.96 eV.", "Holes: 6.00 mₑ at 2° from a, 15.4 along b and 110 at 2° from the normal to the ab plane, with a harmonic mean of 12.4. Their density-of-states mass, with all bands and valleys, is 10.1 mₑ. At the edge's own wavevector, the next band of its spin lies 0.64 eV lower. Among the states within 0.1 eV of the edge, that vertical distance falls to about 0.50 eV.", "The magnetic cell is twice as large as the crystal's primitive cell. That folds the bands, so the next band can be the same one, brought from another wavevector.", "The remaining notes are on the crystal's structure and ground state.", "The gap in r²SCAN+U+rVV10 may be too narrow, but a U on Mo or W can also open a gap in a crystal that is really a metal."], "on_the_method": {"known_error": "We have no test on magnets or on bands as narrow as its electrons' and holes', whose masses depend strongly on the functional and the U, and whose real carriers often hop as small polarons."}}, "run_times": {"this_property": ["r²SCAN+U+rVV10 single point with band energies, 4 runs (18 atoms, 96 k-points, spin-polarised): from 28 s (bands at 74 k-points) to 69 s (bands at 320 k-points) on 16 vCPUs, summing to 3.0 min.", "BoltzTraP2, band interpolation and Boltzmann transport (18 atoms, 4 bands, 263 irreducible k-points): 2 s on 4 vCPUs (AMD EPYC).", "Together these used 48 vCPU-minutes."]}}